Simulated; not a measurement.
{"conductor": "Al3Sc (L12)", "boundary": "Σ3 (112)[1-10] symmetric tilt boundary", "disorientation_deg": 60.0, "guest": "H as an interstitial", "series": ["The resistance that guests add to the Σ3 (112)[1-10] symmetric tilt boundary of Al3Sc (L12)", "The resistance that H adds to conductors' grain boundaries"], "method": "Landauer transmission at zero bias between two semi-infinite perfect crystals, from plane-wave PAW DFT in our DFT code, in r²SCAN, PBEsol and LAK (the meta-GGA of Lebeda, Aschebrock and Kümmel), all on one structure. The junction's potential comes from a slab of 237 atoms, with about 15 Å or more of each crystal, k-points that span 38 Å or more, a Gaussian smearing of 0.1 eV and no search for lower electronic states. Each crystal's potential comes from a bulk run of its own. The plane waves fade out smoothly around 510 eV in r²SCAN, 480 eV in PBEsol and 570 eV in LAK. The conductance per area, G, is averaged over the electrons' energies at 300 K, with the atoms at rest, and is summed over 473 inequivalent k-points in r²SCAN, which the program refined. With G₁ and G₂ the perfect crystals' ballistic conductances, the specific resistance is 1/G − (1/G₁ + 1/G₂)/2, a formula that takes the arriving electrons' directions to be randomised. 1 fΩ m² is 10⁻¹⁵ Ω m². Those sizes and methods are of the cell with 1.22 guests per nm². The clean boundary has the same cutoffs, in its own repeat.", "structure_found_by": "The clean boundary is flat, ordered and at 0 K. 9,263 trials on interatomic potentials, ranked by the learned potential PET-MAD, proposed its forms, at the crystal's own composition. r²SCAN relaxed the best in a periodic bicrystal, whose boundaries are about 13 Å apart, and this is the lowest that ended soundly, or the simplest that ties with it. It was then set between two perfect crystals at r²SCAN's lattice, which were held at the offset of that bicrystal's grains, and r²SCAN relaxed the 19 Å between them again, in a slab with about 7 Å or more of each. At 0.61 guests per nm², a learned potential proposed the guest's sites, r²SCAN relaxed 13 of them, and the lowest sound one was taken. Each denser cell starts from that site in a smaller repeat, with no new search, so it needn't be the lowest form at its coverage, and whether it would form wasn't calculated. Every cell was relaxed as a bicrystal with guests at one of its two boundaries, whose grains could part and slide, and then between perfect crystals as the clean one was. The guests are an ordered array, and not a random one. The dilute guest had no moment over 0.1 μB, so no cell has spin.", "tests": "On 15 ordered grain boundaries in 11 conductors, 25 Å of each crystal in the slab changed the resistance by at most 0.5%. Relaxing a region about 10 Å thicker around each of those boundaries changed its resistance by at most 2%. As a second code, SIESTA with TBtrans repeated 200 of our smaller ordered boundaries in PBEsol, on the same structures and by the same formula. Of those, 95 had a guest, and 183 were drawn at random. It gave no result on 2 more. Our DFT code's whole resistance differed from SIESTA's by a median 1.3%, and by at most 20%. In seven null tests, in which the guest was the host's own atom in a shaken supercell, the resistance came within 1.5% of the clean boundary's, and our margin for a real change is twice that. Without the refined run, what the guests add in the main method moved by a median 0.2% of the clean boundary's resistance, and by at most 3%, in 51 cells of 19 cases. A null test at copper's coherent twin was then 3.6% off, so without that run the margin is 7% at a boundary that reflects under a tenth.", "lab_check": "We found no usable measurement of what a known amount of an impurity adds to a boundary's resistance. On elemental metals' clean boundaries this method missed its lab check, as in earlier studies, since real polycrystals resisted up to several times as much.", "the_dilute_site": {"about": "In r²SCAN, PBEsol and RPBE, on r²SCAN's structures, scaled to each method's lattice, at a fixed length and at 0 K. A negative energy favours the boundary over the guest's lowest such site in the bulk. In 20 tests, twice the area moved such an energy by about 0.04 eV on average (3 to 6% of the mean size), and by 0.2 eV at most. The lab check above isn't of these energies.", "sort": "an added atom", "distance_from_the_boundary's_plane_A": 0.33, "segregation_energy_eV": {"r²SCAN": -0.74, "PBEsol": -0.69, "RPBE": -0.68}}, "by_coverage": [{"guests_per_nm2": 0.61, "guests'_spacing_along_their_rows_and_between_those_A": [13.6, 12.1], "doubts": ["Some of these results are doubtful; see the notes after them."], "results": {"r²SCAN": {"specific_resistance_fOhm_m2": 1.8, "conductance_per_fOhm_m2": 0.2796, "perfect_crystal's_ballistic_conductance_per_fOhm_m2": 0.562, "percent_of_channels_reflected": 50.2, "program's_estimate_of_the_k_sum's_error_in_the_conductance_percent": 0.8}, "PBEsol": {"specific_resistance_fOhm_m2": 1.75, "conductance_per_fOhm_m2": 0.2836, "perfect_crystal's_ballistic_conductance_per_fOhm_m2": 0.564, "percent_of_channels_reflected": 49.7, "program's_estimate_of_the_k_sum's_error_in_the_conductance_percent": 0.9}, "LAK": {"specific_resistance_fOhm_m2": 1.8, "conductance_per_fOhm_m2": 0.2792, "perfect_crystal's_ballistic_conductance_per_fOhm_m2": 0.561, "percent_of_channels_reflected": 50.2, "program's_estimate_of_the_k_sum's_error_in_the_conductance_percent": 0.7}}, "clean_boundary's_specific_resistance_fOhm_m2": {"r²SCAN": 1.78, "PBEsol": 1.74, "LAK": 1.77}, "added_resistance_fOhm_m2": {"r²SCAN": 0.02, "PBEsol": 0.02, "LAK": 0.02}, "added_as_percent_of_the_clean": {"r²SCAN": 1, "PBEsol": 1, "LAK": 1}, "agreement": "The change is within our margin of 3% in every method.", "in_r²SCAN": {"guest's_neighbours_within_1.25_times_its_shortest_bonds_A": {"Al": [1.86, 2.37], "Sc": [1.95, 1.97]}, "widening_over_the_clean_boundary_A": 0.02, "grains'_slide_from_the_start_A": 0.02, "largest_change_in_a_distance_under_3.5_A_from_the_start_A": 0.02, "guest's_Bader_charge_e": -0.89}, "notes_on_the_results": {"doubts": ["In r²SCAN and PBEsol and LAK this cell or the clean one lacks the second, refined self-consistent run, so their difference is less sure.", "In the transmission's longer slab r²SCAN leaves a force of 0.10 eV/Å on a relaxed atom."]}}, {"guests_per_nm2": 1.22, "guests'_spacing_along_their_rows_and_between_those_A": [7.1, 11.6], "doubts": ["Some of these results are doubtful; see the notes after them."], "results": {"r²SCAN": {"specific_resistance_fOhm_m2": 1.78, "conductance_per_fOhm_m2": 0.2807, "perfect_crystal's_ballistic_conductance_per_fOhm_m2": 0.562, "percent_of_channels_reflected": 50.1, "program's_estimate_of_the_k_sum's_error_in_the_conductance_percent": 0.7}, "PBEsol": {"specific_resistance_fOhm_m2": 1.74, "conductance_per_fOhm_m2": 0.2851, "perfect_crystal's_ballistic_conductance_per_fOhm_m2": 0.565, "percent_of_channels_reflected": 49.5, "program's_estimate_of_the_k_sum's_error_in_the_conductance_percent": 0.7}, "LAK": {"specific_resistance_fOhm_m2": 1.79, "conductance_per_fOhm_m2": 0.2796, "perfect_crystal's_ballistic_conductance_per_fOhm_m2": 0.561, "percent_of_channels_reflected": 50.2, "program's_estimate_of_the_k_sum's_error_in_the_conductance_percent": 0.8}}, "clean_boundary's_specific_resistance_fOhm_m2": {"r²SCAN": 1.78, "PBEsol": 1.74, "LAK": 1.77}, "added_resistance_fOhm_m2": {"r²SCAN": 0.01, "PBEsol": 0.0, "LAK": 0.02}, "added_as_percent_of_the_clean": {"r²SCAN": 0, "PBEsol": 0, "LAK": 1}, "agreement": "The change is within our margin of 3% in every method.", "in_r²SCAN": {"guest's_neighbours_within_1.25_times_its_shortest_bonds_A": {"Al": [1.85], "Sc": [1.95, 1.97]}, "widening_over_the_clean_boundary_A": 0.04, "grains'_slide_from_the_start_A": 0.06, "largest_change_in_a_distance_under_3.5_A_from_the_start_A": 0.07, "guest's_Bader_charge_e": -0.89}, "notes_on_the_results": {"doubts": ["In r²SCAN and PBEsol and LAK this cell or the clean one lacks the second, refined self-consistent run, so their difference is less sure.", "In the transmission's longer slab r²SCAN leaves a force of 0.10 eV/Å on a relaxed atom."]}}], "the_boundary": {"about": "In r²SCAN, for the clean boundary in the periodic bicrystal. A bond joins unlike atoms within 3.61 Å. An atom is disturbed if its neighbours lie, as a root mean square, over a tenth of the shortest bond from their places in either grain.", "lattice_constants_A": [4.087, 4.087, 4.087], "energy_J_m2": 0.94, "excess_volume_A3_per_A2": 0.29, "repeat's_area_A2": 81.8, "the_boundary's_plane_is": "no mirror or glide plane", "disturbed_atoms_per_nm2": 31.8, "net_bonds_missing_per_nm2": 4.9, "shortest_distances_A": {"bicrystal": {"Al–Al": 2.67, "Al–Sc": 2.76, "Sc–Sc": 3.05}, "bulk": {"Al–Al": 2.89, "Al–Sc": 2.89, "Sc–Sc": 4.09}}}, "structure_at_1.22_guests_per_nm2": {"guest's_place_among_the_atoms_between_counted_from_0": 44, "repeat_in_the_plane_A": [[11.5587, 0.0, 0.0], [0.0, 7.0782, 0.0]], "lower_crystal": {"fills_the_heights_below_A": 3.109, "vectors_A": [[5.7793, 0.0, 0.0], [0.0, 7.0782, 0.0], [-2.8897, 2.3594, 1.6684]], "atoms_A": [["Sc", 5.778, 2.253, 6.028], ["Al", 4.333, 2.253, 8.531], ["Al", 7.223, 2.253, 8.531], ["Al", 5.778, 4.612, 7.697]]}, "atoms_between_A": [["Al", 1.446, 2.258, 3.521], ["Al", 4.328, 2.257, 3.524], ["Al", 7.228, 2.257, 3.525], ["Al", 10.108, 2.256, 3.52], ["Al", -0.002, 6.965, 4.365], ["Al", 5.778, 6.965, 4.364], ["Sc", 8.669, 6.967, 4.356], ["Sc", 2.886, 6.967, 4.356], ["Al", 10.112, 4.615, 5.205], ["Al", 1.436, 4.618, 5.206], ["Al", 4.336, 4.613, 5.205], ["Al", 7.219, 4.613, 5.208], ["Al", 8.669, 2.256, 6.014], ["Al", 2.884, 2.255, 6.013], ["Sc", 5.777, 2.246, 6.028], ["Sc", -0.004, 2.254, 6.015], ["Al", 4.327, 6.956, 6.859], ["Al", 1.439, 6.966, 6.866], ["Al", 7.228, 6.952, 6.861], ["Al", 10.115, 6.959, 6.87], ["Al", -0.005, 4.616, 7.727], ["Sc", 2.895, 4.614, 7.735], ["Al", 5.779, 4.599, 7.739], ["Sc", 8.659, 4.608, 7.754], ["Al", 1.436, 2.243, 8.488], ["Al", 7.224, 2.223, 8.489], ["Al", 10.122, 2.247, 8.494], ["Al", 4.328, 2.229, 8.495], ["Sc", 5.779, 6.947, 9.335], ["Al", 8.651, 6.945, 9.387], ["Al", 2.907, 6.958, 9.389], ["Sc", -0.003, 6.97, 9.398], ["Al", 1.437, 4.674, 10.231], ["Al", 10.055, 4.679, 10.357], ["Al", 4.354, 4.657, 10.434], ["Al", 7.199, 4.649, 10.466], ["Sc", 8.674, 2.262, 10.866], ["Sc", 2.872, 2.292, 10.882], ["Al", 5.78, 2.239, 10.911], ["Al", -0.01, 2.309, 10.95], ["Al", 1.588, 7.006, 11.908], ["Al", 10.002, 7.015, 11.921], ["Al", 4.36, 6.954, 11.926], ["Al", 7.211, 6.957, 11.924], ["H", 1.788, 3.948, 12.478], ["Sc", 0.044, 4.781, 12.881], ["Al", 7.181, 2.426, 13.182], ["Al", 4.42, 2.414, 13.191], ["Al", 10.105, 2.355, 13.241], ["Al", 1.474, 2.306, 13.279], ["Sc", 8.631, 4.833, 13.667], ["Al", 5.817, 4.923, 13.711], ["Sc", 2.996, 4.821, 13.731], ["Al", 10.192, 0.01, 14.641], ["Al", 1.411, 7.057, 14.66], ["Al", 7.218, 0.094, 14.689], ["Al", 4.414, 0.098, 14.693], ["Al", 8.685, 2.461, 15.564], ["Al", 2.926, 2.459, 15.569], ["Sc", 5.813, 2.472, 15.613], ["Sc", 0.02, 2.401, 15.62], ["Al", 10.161, 4.808, 16.237], ["Al", 1.453, 4.8, 16.258], ["Al", 7.254, 4.836, 16.298], ["Al", 4.372, 4.83, 16.32], ["Sc", 2.914, 0.063, 17.192], ["Sc", 8.703, 0.064, 17.194], ["Al", 5.812, 0.067, 17.187], ["Al", 0.027, 0.039, 17.184], ["Al", 10.135, 2.419, 18.038], ["Al", 1.478, 2.418, 18.04], ["Al", 7.257, 2.426, 18.045], ["Al", 4.363, 2.426, 18.047], ["Sc", 0.027, 4.78, 18.818], ["Al", 8.702, 4.783, 18.836], ["Al", 2.916, 4.783, 18.841], ["Sc", 5.811, 4.792, 18.837], ["Al", 4.362, 0.057, 19.699], ["Al", 1.473, 0.052, 19.695], ["Al", 10.143, 0.052, 19.696], ["Al", 7.255, 0.058, 19.698], ["Al", 5.809, 2.428, 20.54], ["Al", 0.029, 2.426, 20.533], ["Sc", 8.699, 2.423, 20.526], ["Sc", 2.918, 2.421, 20.527], ["Al", 7.26, 4.788, 21.359], ["Al", 4.357, 4.788, 21.359], ["Al", 1.477, 4.786, 21.357], ["Al", 10.139, 4.786, 21.356], ["Al", 8.698, 0.064, 22.2], ["Al", 2.918, 0.063, 22.199], ["Sc", 0.029, 0.064, 22.196], ["Sc", 5.808, 0.064, 22.197]], "upper_crystal": {"fills_the_heights_above_A": 22.622, "vectors_A": [[-5.7793, 0.0, 0.0], [0.0, -7.0782, 0.0], [2.8897, -2.3594, 1.6684]], "atoms_A": [["Sc", 5.808, 4.79, 18.868], ["Al", 7.253, 4.79, 21.37], ["Al", 4.363, 4.79, 21.37], ["Al", 5.808, 2.431, 20.536]]}}, "run_times": ["r²SCAN relaxation between two leads, in our DFT code (156 atoms): 12 s on one H200.", "r²SCAN relaxation of a bicrystal and its third vector, in our DFT code, 4 runs (120 to 241 atoms): 94 to 194 s each on 32 vCPUs (AMD EPYC 9755, Intel Xeon).", "r²SCAN relaxation between two leads, in our DFT code, 2 runs (157 to 313 atoms): 83 to 598 s each on 32 vCPUs (AMD EPYC, AMD EPYC 9755).", "r²SCAN transmission in our DFT code (473 atoms): 2,595 s on one H100.", "PBEsol transmission in our DFT code (473 atoms): 2,049 s on one H100.", "LAK transmission in our DFT code (473 atoms): 3,604 s on one H100.", "r²SCAN transmission in our DFT code, 2 runs (236 to 237 atoms): 2,296 to 5,582 s each on 32 vCPUs (AMD EPYC, AMD EPYC 9755).", "PBEsol transmission in our DFT code, 2 runs (236 to 237 atoms): 2,685 to 7,616 s each on 32 vCPUs (AMD EPYC 9755, Intel Xeon).", "LAK transmission in our DFT code, 2 runs (236 to 237 atoms): 2,764 to 21,192 s each on 32 vCPUs (AMD EPYC, Intel Xeon)."]}